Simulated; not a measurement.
{"formula": "V2B", "space_group": "I4/mcm", "property": "electric field gradients and quadrupole couplings", "method": {"name": "r²SCAN", "program": "dft", "known_error": "In our tests on 74 crystals, 83 quadrupole couplings of various elements lay typically 10% from the measured ones, and within 25% four times in five, though small ones can be far off."}, "notes": ["The gradients are for atoms at rest. Vzz is the tensor's principal value of largest size. A coupling is the size of eQVzz/h, for the isotope's tabulated quadrupole moment Q (Stone, IAEA, INDC(NDS)-0833, 2021)."], "caution": "Some of these results are doubtful; see the notes after them.", "values": {"sites": {"V": {"Vzz_1e21_V_per_m2": 2.28, "asymmetry": 0.36, "isotope": "51V", "quadrupole_coupling_size_MHz": 2.86, "highest_NQR_line_MHz": 0.606}, "B": {"Vzz_1e21_V_per_m2": 1.26, "asymmetry": 0.0, "Vzz_axis": "along c (towards a neighbouring B)", "isotope": "11B", "quadrupole_coupling_size_MHz": 1.23, "highest_NQR_line_MHz": 0.617}}}, "structure": {"cell": {"a": 5.326, "c": 4.401}, "sites": [["V", "8h", 0.1646, 0.6646, 0], ["B", "4a", 0, 0, 0.25]], "relaxed_in": "r²SCAN", "starting_structure": "a calculated one from the Alexandria database"}, "ground_state": {"method": "r²SCAN", "program": "dft", "energy_above_hull_meV_per_atom": 55, "magnetic_order": "none"}, "notes_on_the_results": {"notes": ["By Löwdin's projections, B's p orbital along the axis of Vzz holds 0.76 electrons, and the two across it 1.03 each on average. These counts move charge from anions to cations, so they compare only between sites with like neighbours, and to about 0.03 electron. In our tests such counts followed large changes of a gradient, but not always those of about 10%.", "At V, a coarser mesh of k-points may change the gradient by up to a quarter, or by 0.04 × 10²¹ V/m² where it is small."]}, "run_times": {"this_property": ["r²SCAN single point with electric field gradients (6 atoms, 19×19×19 k-mesh): 6 s on 16 vCPUs (AMD EPYC).", "r²SCAN single point with electric field gradients (6 atoms, 2,916 k-points): 8 s on 4 vCPUs (AMD EPYC).", "r²SCAN single point (6 atoms, 1,372 k-points): 9 s on 4 vCPUs (AMD EPYC).", "Together these used 2.7 vCPU-minutes."]}}